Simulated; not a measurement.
{"formula": "MnAs2O6", "space_group": "P-31m", "property": "effective masses", "method": {"name": "r²SCAN+U without spin–orbit coupling or phonons, as the bare bands' conductivity masses, averaged over each edge's carriers at 300 K", "program": "The DFT code and BoltzTraP2 26.3.1"}, "notes": ["A carrier's mass is the harmonic mean over directions.", "The distance to the next band is the least at one k-point, among the states within 0.1 eV of the edge.", "The masses are averaged over magnetic domains.", "The moments are held in their order, which a real crystal may have lost at 300 K. Another order, even of nearly the same energy, can halve or double a heavy mass.", "The magnetic cell is 4 times as large as the crystal's primitive cell. That folds the bands, so the next band can be the same one, brought from another wavevector.", "These masses can depend strongly on the U, and with the same U two codes differed by a quarter in one of our tests. Real carriers in such a crystal may hop as small polarons, which are left out.", "The remaining notes are on the crystal's structure and ground state.", "In our tests on oxides of divalent Mn or Ni, the gap in r²SCAN with a U was mostly too narrow, by up to 1.8 eV.", "r²SCAN+U can choose the wrong magnetic order, or give one to a crystal that really has none."], "caution": "Some of these results are doubtful; see the notes after them.", "structure": {"cell": {"a": 4.811, "c": 4.711}, "sites": [["Mn", "1a", 0, 0, 0], ["As", "2d", "1/3", "2/3", 0.5], ["O", "6k", 0.369, 0, 0.284]], "relaxed_in": "r²SCAN+U (U = 1.7 eV on Mn)", "starting_structure": "a calculated one from the Materials Project"}, "values": {"electron_mass_mₑ": 0.38, "electron_masses_by_direction_mₑ": {"in the ab plane": 0.34, "along c": 0.47}, "electron_density_of_states_mass_mₑ": 0.37, "effective_density_of_conduction_states_at_300_K_per_cm3": 5.7e+18, "distance_to_the_next_conduction_band_of_its_spin_eV": 1.49, "hole_mass_mₑ": 11, "hole_masses_by_direction_mₑ": {"in the ab plane": 10, "along c": 14}, "hole_density_of_states_mass_mₑ": 15, "effective_density_of_valence_states_at_300_K_per_cm3": 1.5e+21, "distance_to_the_next_valence_band_of_its_spin_eV": 0.01}, "ground_state": {"method": "r²SCAN+U", "program": "dft", "energy_above_hull_meV_per_atom": 0, "magnetic_order": "antiferromagnetic"}, "notes_on_the_results": {"on_the_method": {"known_error": "We have no test on magnets or on bands as narrow as its holes', whose masses depend strongly on the functional and the U, and whose real carriers often hop as small polarons."}}, "run_times": {"this_property": ["r²SCAN+U single point with band energies, 7 runs (36 atoms, 128 k-points, spin-polarised): from 25 s (bands at 1 k-point) to 6.4 min (bands at 209 k-points) on 16 vCPUs, summing to 22 min.", "BoltzTraP2, band interpolation and Boltzmann transport (36 atoms, 10 bands, 584 irreducible k-points): 32 s on 4 vCPUs (AMD EPYC).", "Together these used 5.9 vCPU-hours."]}}